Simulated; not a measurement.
{"formula": "RbSrCoH6", "space_group": "F-43m", "property": "band gap", "method": {"name": "HSE06, without phonons or spin–orbit coupling, but for the values that name the coupling", "program": "dft", "known_error": "In our tests on eight compounds of Cr, Fe, Co or Ni without moments, HSE06's gap was always wider than the measured one, by 0.5 to 2.3 eV, about as much as it lay above plain r²SCAN's."}, "notes": ["If this gap lies between the filled and the empty d levels of Co, HSE06 may overstate it, since in pyrite it sets such levels over 1 eV farther apart than GW does (Zhang and Jiang, 2021, Front. Chem. 9, 747972)."], "values": {"band_gap_eV": 4.32, "gap_type": "indirect, but nearly direct", "valence_top_at": "Γ", "conduction_bottom_at": "X", "least_direct_gap_eV": 4.33, "least_direct_gap_at": "X", "band_gap_with_spin_orbit_eV": 4.27}, "structure": {"cell": {"a": 7.719}, "sites": [["Rb", "4a", 0, 0, 0], ["Sr", "4b", 0.5, 0.5, 0.5], ["Co", "4c", 0.25, 0.25, 0.25], ["H", "24g", 0.0492, 0.25, 0.25]], "relaxed_in": "r²SCAN", "starting_structure": "a guess, made by putting other elements into a structure that a learned potential had relaxed, and scaling its cell"}, "ground_state": {"method": "r²SCAN", "program": "dft", "energy_above_hull_meV_per_atom": 1, "band_gap_eV": 2.35, "magnetic_order": "none"}, "notes_on_the_results": {"notes": ["The gap with spin–orbit coupling is HSE06's, less the 0.05 eV that the coupling takes from the gap in r²SCAN on this structure."]}, "run_times": {"this_property": ["HSE06 single point with band energies (9 atoms, 5×5×5 k-mesh, bands at 3 k-points): 16 s on 16 vCPUs (Intel Xeon).", "r²SCAN+SOC single point with band energies (9 atoms, 5×5×5 k-mesh, with a search for the band edges over many further k-points): 15 s on 16 vCPUs (Intel Xeon).", "Together these used 8.3 vCPU-minutes.", "Of these, the runs added for a study of the band edges with spin–orbit coupling (methods run: r²SCAN+SOC) used 4.0 vCPU-minutes.", "A calculation may also rest on runs that weren't added for it."]}}